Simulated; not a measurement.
{"formula": "Nb2O3", "space_group": "C2/c", "property": "surface energy and work function", "of": {"face": "(0 0 1)", "termination": "Nb, with 3 O at 1.01 Å beneath it as cut"}, "method": {"name": "r²SCAN on a slab", "program": "dft", "known_error": "In our r²SCAN tests, work functions were 0.2 eV too low on average and up to 0.7 (37 faces of 16 crystals), and five elements' mean surface energies within 21% of measurement; compounds' are untested."}, "notes": ["The surface stress is rough: in our test on one face of a metal, it went from 0.8 to 1.9 N/m with the mesh and the thickness.", "The cut breaks 24.5 Nb–O (2.12 to 2.25 Å) and 12.3 Nb–Nb (2.62 Å) bonds per nm², for the two new faces together.", "The slab is bare and stoichiometric. A learned potential (PET-OMat) chose its cut and starting positions, from which r²SCAN relaxed it. A reconstruction may have been missed, and no other thickness was tried."], "caution": "The crystal's structure or ground state is in some doubt; see the notes after the results.", "values": {"surface_energy_J_per_m2": 1.91, "work_function_eV": 3.98, "tensile_surface_stress_averaged_over_directions_N_per_m": 0.8, "outer_atoms_move_out_from_slab_middle_A": {"Nb": -0.43}}, "structure": {"cell": {"a": 9.343, "b": 5.236, "c": 5.179, "beta": 116.91}, "sites": [["Nb", "8f", 0.0833, 0.2096, 0.032], ["O", "4e", 0, 0.4497, 0.25], ["O", "8f", 0.1802, 0.1351, 0.74]], "relaxed_in": "r²SCAN", "starting_structure": "a calculated one from the Alexandria database", "slab": {"atoms": 30, "thickness_A": 13.9, "surface_cell": {"a": 5.24, "b": 5.36, "gamma": 119.3}}}, "ground_state": {"method": "r²SCAN", "program": "dft", "energy_above_hull_meV_per_atom": 39, "magnetic_order": "none"}, "notes_on_the_results": {"notes": ["The remaining notes are on the crystal's structure and ground state.", "The crystal lies 39 meV per atom above another structure of this formula, one built by analogy with a form of TiNb₃O₆, in space group R-3."]}, "run_times": {"this_property": ["The learned potential PET-OMat, first guess at the structure, which DFT may not use (10 atoms): 7 s on 4 vCPUs (Intel Xeon).", "The learned potential PET-OMat, screening and relaxations of candidate slabs, 3 runs (at most 112 atoms): from 50 s (1 face) to 2.8 min (15 faces) on 16 vCPUs, summing to 4.8 min.", "r²SCAN relaxation in a fixed cell, 3 runs (30 atoms, 49 k-points, cell with vacuum): from 19 s (6 steps) to 42 s (9 steps) on 16 vCPUs (AMD EPYC), summing to 95 s.", "r²SCAN single point, 6 runs: from 21 s (10 atoms, 1,815 k-points) to 44 s (30 atoms, 121 k-points, cell with vacuum) on 16 vCPUs, summing to 3.4 min.", "Together these used 2.6 vCPU-hours.", "These runs were for 3 cuts of its faces together."]}}